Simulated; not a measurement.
{"formula": "Li2SiO3", "space_group": "Cmc2_1", "property": "the gap and the moments in a hybrid functional", "method": {"name": "a hybrid functional, starting from the crystal as relaxed in r²SCAN", "program": "dft", "settings": {"hybrid": "PBE0"}, "run_in": "PBE0", "as_run": ["The DFT code calculated the crystal as relaxed in r²SCAN, with no atom moved, in PBE0, which has 25% exact exchange at every range, with the rest of exchange and correlation from PBE."], "in_general": "Bands and any moments are made self-consistent in the hybrid from the ground state's magnetic order, with atoms held and without spin–orbit coupling. The less a crystal screens, the more exact exchange it needs. In our tests against 125 nonmagnetic solids' measured gaps, HSE06 was mostly nearer where PBE0 gave under 5 eV, which averaged 0.5 too wide. PBE0 was nearer above. Beyond 6.5 eV both fell short. The DFT code gives the levels and the moments, and our own scripts find the band edges among them."}, "notes": ["The DFT code calculated the crystal as relaxed in r²SCAN, with no atom moved, in PBE0, which has 25% exact exchange at every range, with the rest of exchange and correlation from PBE."], "values": {"band_gap_by_PBE0_in_eV": 7.92}, "structure": {"cell": {"a": 9.354, "b": 5.364, "c": 4.665}, "sites": [["Li", "8b", 0.1741, 0.1562, 0], ["Si", "4a", 0, 0.3282, 0.4959], ["O", "4a", 0, 0.3844, 0.8503], ["O", "8b", 0.1452, 0.1902, 0.4127]], "relaxed_in": "r²SCAN", "starting_structure": "a measured one from the Crystallography Open Database"}, "notes_on_the_results": {"notes": ["Band gap (PBE0): 7.92 eV, indirect, from the zone-boundary point k = (0, 0, 0.5) to Γ. The least direct gap is 8.25 eV, at Γ. r²SCAN's own gap is 6.07 eV, and its least direct gap is 6.37 eV. Here k is in the reciprocal axes of the conventional cell."]}, "run_times": {"this_calculation": ["PBE0 single point with band energies (12 atoms, 48 k-points, bands at 4 k-points): 13 s on 16 vCPUs (AMD EPYC)."]}}